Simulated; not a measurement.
{"formula": "K2Pt(CN)4", "space_group": "Pccn", "property": "lattice thermal conductivity", "of": {"temperature_K": 600}, "method": {"name": "the phonons' Boltzmann equation with three-phonon, four-phonon and isotope scattering, and wave-like tunnelling between branches, on forces from r²SCAN", "program": "The DFT code, phono3py 4.13 and FourPhonon 1.3, with our own scripts for the force constants", "known_error": "In our tests near 300 K, some in PBEsol, crystals that were too anharmonic for this method or had imaginary modes came out at 0.3 to 4 times the measured value."}, "notes": ["An element's sites are numbered in the order in which the structure lists them.", "Wavevectors q are in the reciprocal axes of the conventional cell.", "The values leave out spin–orbit coupling.", "The remaining notes are on the crystal's structure and ground state.", "The gap in r²SCAN is typically 20 to 30% too narrow, by our tests.", "With spin–orbit coupling a gap in r²SCAN is usually too narrow, so it needn't be nearer the real one than the gap without."], "caution": "Some of these results are doubtful; see the notes after them.", "structure": {"cell": {"a": 9.079, "b": 13.689, "c": 7.017}, "sites": [["K", "8e", 0.1446, 0.6025, 0.2033], ["Pt", "4c", 0.25, 0.25, 0.4122], ["C", "8e", 0.0403, 0.2098, 0.9174], ["C", "8e", 0.1958, 0.1102, 0.4065], ["N", "8e", 0.0827, 0.6862, 0.5754], ["N", "8e", 0.165, 0.0278, 0.3973]], "relaxed_in": "r²SCAN", "starting_structure": "a measured one from the Crystallography Open Database"}, "values": {"conductivity_W_per_m_K": null}, "ground_state": {"method": "r²SCAN", "program": "dft", "energy_above_hull_meV_per_atom": 8, "magnetic_order": "none"}, "notes_on_the_results": {"notes": ["The conductivity isn't settled, since the calculation gives its phonons a mean width of 68.1% of their frequencies, counting none as over 100%, which is too wide for the method, whose limit is 8%. That width may be the method's error, since the crystal has stiff bonds, with phonons up to 2218 cm⁻¹, and where such bonds swing, as in a molecular ion, this method can overstate four-phonon scattering. Without four-phonon scattering, whose calculated rates are unsure once they are so high, the mean width would be 7.0%. The fitted force constants give no imaginary phonon.", "The solution itself came to 1.40 W/(m K), as a mean over directions. That and the figures below may be far off, and count as no values. In our tests, crystals that were too anharmonic mostly came out at 0.4 to 0.9 times their measured conductivities, but CuI at 4 times. The force constants were fitted to the forces in 36 randomly displaced supercells, with Born charges found by perturbation theory with r²SCAN.", "By direction, the solution came to 1.79 W/(m K) along a, 2.23 along b and 0.18 along c.", "The heat capacity is 1.80 MJ/(m³ K). In displacements as large as classical thermal motion's, the cubic forces are 23% of the harmonic ones. The strongest bonds set that figure, which says little of a loosely held atom. Over all the modes, most of which carry little heat, the phonons' widths are on average 68.1% of their frequencies, and would be 7.0% without four-phonon scattering. Four-phonon collisions make 75% of the scattering of those that carry the heat.", "Half of the heat is carried by phonons below 24 cm⁻¹, and nine tenths below 77, in a spectrum that reaches 2218 and whose widest gap runs from 525 to 2165. Half is carried by free paths of over 1.6 nm, in modes that hold 0.64% of the heat capacity. Half is carried by phonons that are faster than 1.4 km/s, and half by those that live longer than 0.99 ps. These medians follow whichever modes still carry the heat, so more scattering can raise them. Those figures are of the mean over directions. In the worst one, half of the heat is carried by modes that hold 0.13% of the heat capacity, and the carriers' velocities have a median component that way of 0.96 km/s, and their lifetimes a median of 2.1 ps. In the best, those are 0.25%, 1.3 km/s and 0.98 ps.", "By frequency, in steps of 20 cm⁻¹ from zero, the shares of the heat are 37, 43, 6, 4, 4 and 2%, with 4% above 120. By branch, counted from the lowest at each wavevector, the first 6 carry 25, 27, 12, 5, 9 and 3%, and the other 126 together 20%.", "These are the 8 modes with the largest shares of the heat on this mesh of 105 wavevectors, each with its number of equivalent wavevectors, its frequency, speed and lifetime, and their joint share: branch 2 at q = (0, 0, 1/7), ×2, 7 cm⁻¹, 0.98 km/s, 21 ps, 5.4%; branch 3 at q = (0, 0, 1/7), ×2, 13 cm⁻¹, 1.9 km/s, 4.0 ps, 3.9%; branch 1 at q = (1/5, 0, 1/7), ×4, 13 cm⁻¹, 1.6 km/s, 2.8 ps, 3.8%; branch 5 at q = (0, 1/3, 0), ×2, 28 cm⁻¹, 3.1 km/s, 0.99 ps, 3.4%; branch 3 at q = (1/5, 0, 0), ×2, 29 cm⁻¹, 3.2 km/s, 1.1 ps, 3.4%; branch 2 at q = (0, 1/3, 1/7), ×4, 16 cm⁻¹, 1.6 km/s, 2.1 ps, 2.8%; branch 2 at q = (0, 1/3, 0), ×2, 15 cm⁻¹, 1.7 km/s, 2.8 ps, 2.8%; branch 5 at q = (0, 1/3, 1/7), ×4, 29 cm⁻¹, 2.7 km/s, 0.65 ps, 2.5%. The modes nearest Γ also stand for the longer waves that the mesh misses, so their shares, and those of the lowest frequencies, depend on the mesh. The four-phonon rates are sampled at random, so the lifetime and share of a mode that is scattered mostly that way can be far off.", "It would be 17% higher without four-phonon scattering, the same with one isotope of each element, and the same by relaxation times, which treat every collision as resisting the flow. Tunnelling between modes gives 96% of it, or 1.3 W/(m K), which is left out of the shares of the heat above. In grains of 100 nm, whose walls scatter every phonon, it is 1.40 W/(m K), or 100% as much. That includes 1.3 W/(m K) of tunnelling, which was calculated again with the walls' scattering added to the modes' widths. Of the heat in those grains, tunnelling aside, half is carried below 25 cm⁻¹ and nine tenths below 78, and the lowest three branches carry 62%. With tunnelling, the conductivity within such a grain is 1.79 W/(m K) along a, 2.23 along b and 0.17 along c. Tunnelling isn't calculated again for the mean values without four-phonon scattering and with one isotope of each element, but is held at 1.3 W/(m K).", "By the fitted force constants, the lowest optical mode at Γ is 28 cm⁻¹, with 33% of its kinetic energy on Pt, 29% on K, 25% on N (17% on N2) and 13% on C; and the lowest mode of the waves that double the cell, at q = (0, 1/2, 0), is 15 cm⁻¹, moving the atoms mostly along c, with 47% of its kinetic energy on Pt, 23% on K, 18% on N and 13% on C. Under 40 cm⁻¹ the fit can be off by tens of cm⁻¹, and can hide a weak instability. A mode can be low because its atoms are heavy, so these shares needn't show which atom is held most loosely.", "At 600 K its phonons are strongly damped. Heat then also shifts their frequencies, which is left out, and can change the value by a third or more. The widths and the four-phonon share may be too high, and the conductivity too low, since the crystal has stiff bonds, with phonons up to 2218 cm⁻¹, and where such bonds swing, as in a molecular ion, this method can overstate four-phonon scattering.", "In its harmonic spectrum, by frozen waves, a mode at Γ or on the zone's boundary is too soft, beside the calculation's noise, to be sure of its frequency or that it's real.", "The remaining notes are on the crystal's structure and ground state.", "The ground state's band edges weren't searched for again with spin–orbit coupling, so its gap with that may be too wide."]}, "run_times": {"this_property": ["Drawing of randomly displaced supercells: 3 s on 4 vCPUs (Intel Xeon).", "r²SCAN single point, 40 runs: from 9 s (132 atoms, 2 k-points) to 93 s (220 atoms, 2 k-points) on 16 vCPUs, summing to 17 min.", "r²SCAN DFPT permittivity and Born charges with their ground state (44 atoms, 16 k-points, 108-point k-mesh for the density and further k-points of its own for the field's response): 2.4 min on 16 vCPUs (AMD EPYC).", "phono3py and FourPhonon, phonon Boltzmann transport with three-phonon scattering and randomly sampled four-phonon processes, after a fit of force constants to given forces (44 atoms, 105 three-phonon q-points): 7.7 min on 16 vCPUs (AMD EPYC).", "Together these used 7.3 vCPU-hours."]}}